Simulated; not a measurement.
{"formula": "MnSn2O6", "space_group": "P4_2/mnm", "property": "relaxed structure and formation energy", "method": {"name": "r²SCAN+U (U = 1.7 eV on Mn)", "program": "dft", "known_error": "On oxides and halides with a U in our tests, it missed measured formation enthalpies by 0.03 eV per atom and volumes by 1% on average. Its competing phases and elements may have used any of our builds. Put on one zero, their energies agreed within 0.13 meV per atom in nine of ten, but about one magnetic run in fifty ended in another state."}, "notes": ["A learned potential took the relaxation's first steps, and DFT finished it. No distortion of lower symmetry was looked for, except any that an order of spins or orbitals brings, so the crystal may be unstable against one.", "The values with spin–orbit coupling rest on a further run, with no atom moved and the spins started along c. All the others leave it out.", "The hull is built from a list of measured and predicted phases of these elements, in the same method. Most of those were relaxed by a learned potential and then loosely by DFT, which in a few left the potential's cell as it was.", "The energies of the metals with a U, and of O₂, F₂ and Cl₂, each have a shift that is fitted to measured formation enthalpies.", "A label such as O1 counts that element's sites, in the structure's order.", "The formation energy is relative to Mn's fitted energy, grey Sn and O₂'s fitted energy.", "Our list of phases has no other structure of this formula, so none was compared.", "In our tests on oxides, the gap in r²SCAN with a U missed measured ones by 0.5 eV on average, and was about as often too wide as too narrow.", "r²SCAN+U can choose the wrong magnetic order, or give one to a crystal that really has none."], "structure": {"cell": {"a": 4.641, "c": 9.306}, "sites": [["Mn", "2a", 0, 0, 0], ["Sn", "4e", 0, 0, 0.3339], ["O", "4f", 0.2928, 0.2928, 0], ["O", "8j", 0.3123, 0.3123, 0.3425]], "relaxed_in": "r²SCAN+U (U = 1.7 eV on Mn)", "before_relaxation": {"source": "a calculated one from the Alexandria database", "space_group": "P4_2/mnm", "cell": {"a": 4.711, "c": 9.455}, "sites": [["Mn", "2a", 0, 0, 0], ["Sn", "4e", 0, 0, 0.3339], ["O", "4f", 0.2943, 0.2943, 0], ["O", "8j", 0.3127, 0.3127, 0.3418]]}}, "values": {"formation_energy_eV_per_atom": -1.888, "energy_above_hull_meV_per_atom": 40, "band_gap_eV": 1.32, "gap_is_direct": false, "least_direct_gap_eV": 1.68, "density_g_per_cm3": 6.43, "volume_Å3_per_atom": 11.14, "magnetic_order": "ferromagnetic", "kind_of_order_is_decided_in_this_method": true, "net_moment_μB_per_formula_unit": 3.0, "formation_energy_with_spin_orbit_eV_per_atom": -1.883, "band_gap_with_spin_orbit_eV": 1.32, "dimensions_of_bonding": 3, "is_polar": false, "nearest_neighbours_Å": {"Mn–O": 1.91, "Sn–O": 2.05}, "neighbours": {"Mn": "6 O (4 at 1.91 and 2 at 1.92 Å) [MnO₆ octahedron, angles 80 to 100°]", "Sn": "6 O (4 at 2.05 and 2 at 2.06 Å) [SnO₆ octahedron, angles 74 to 102°]", "O1": "1 Mn at 1.92 Å and 2 Sn at 2.06 Å", "O2": "1 Mn at 1.91 Å and 2 Sn at 2.05 Å"}, "shortest_distances_of_other_pairs_Å": {"Sn–Sn": 3.09, "Mn–Sn": 3.11}, "lowest_mixture_of_other_formulas": [{"formula": "MnSnO4", "space_group": "Pbcn", "share_of_atoms": 0.667, "formation_energy_eV_per_atom": -1.909, "structure_is_from": "our own calculations"}, {"formula": "SnO2", "space_group": "P4_2/mnm", "share_of_atoms": 0.333, "formation_energy_eV_per_atom": -1.968, "structure_is_from": "the Materials Project"}], "energy_above_that_mixture_meV_per_atom": 40}, "notes_on_the_results": {"notes": ["Through its 6 O, Mn shares edges with 2 Sn, and corners with 8 Sn. Through its 6 O, Sn shares edges with 1 Mn and 1 Sn, and corners with 4 Mn and 4 Sn (Sn–O–Sn 125°).", "The relaxed crystal is itself among the listed phases, one from Alexandria.", "Occupations of the d shells' natural orbitals, out of 1 for each spin, with U = 1.7 eV on Mn: Mn, majority 0.99 × 3, 0.49, 0.47 and minority 0.32, 0.31, 0.14, 0.13, 0.07.", "The band gap runs from the top of the valence bands at Γ in the minority spin to the bottom of the conduction bands at A in the other. The least direct gap within one spin lies at Γ."]}, "run_times": {"relaxation_and_ground_state": ["The learned potential PET-OMat, first guess at the structure, which DFT may not use (18 atoms): 12 s on 4 vCPUs (AMD EPYC).", "r²SCAN+U single point, 10 runs: from 7 s (18 atoms, 75 k-points, spin-polarised) to 2.8 min (36 atoms, 128 k-points, spin-polarised) on 4 vCPUs, summing to 5.5 min.", "r²SCAN+U single point, 4 runs (spin-polarised): from 11 s (36 atoms, 32 k-points, light settings) to 41 s (72 atoms, 64 k-points) on 16 vCPUs, summing to 91 s.", "r²SCAN+U single point (72 atoms, 32 k-points, spin-polarised, light settings): 4 s on one H100 GPU.", "r²SCAN+U relaxation (18 atoms, 75 k-points, spin-polarised, 6 steps): 19 s on 4 vCPUs (Intel Xeon 6975P-C).", "r²SCAN+U single point with band energies, 7 runs (18 atoms, spin-polarised): from 18 s (36 k-points, bands at 12 k-points) to 95 s (256 k-points, bands at 58 k-points) on 4 vCPUs, summing to 4.5 min.", "r²SCAN+U+SOC single point with band energies (18 atoms, 36 k-points, bands at 12 k-points): 3.5 min on 4 vCPUs (Intel Xeon Platinum 8488C).", "Together these used 80 vCPU-minutes and 4 s of an H100."]}}